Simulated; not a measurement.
{"formula": "Tl4AgNp3O12", "space_group": "Im-3m", "property": "electric field gradients and quadrupole couplings", "method": {"name": "r²SCAN+U (U = 1 eV on Np)", "program": "dft", "known_error": "In our tests on 74 crystals, none a known magnet or with a U, 83 quadrupole couplings lay typically 10% from the measured ones, but small ones can be far off, and in four salts with nearly degenerate d orbitals Fe's Mössbauer splittings were mostly 1.6 to 3 times too large."}, "notes": ["The gradients are for atoms at rest. Vzz is the tensor's principal value of largest size. A coupling is the size of eQVzz/h, for the isotope's tabulated quadrupole moment Q (Stone, IAEA, INDC(NDS)-0833, 2021). A site's number counts its element's sites in the structure's order.", "Spin–orbit coupling is left out, which can move the gradients at and beside Tl and Np. In our tests it moved some heavy elements' by next to nothing, and Bi's in Bi₂Se₃ by over half.", "We haven't compared a gradient at Tl with measurement, so the known error doesn't cover it.", "The gradients are those of the magnetic state, whose order, uneven filling of the orbitals or slight distortion can give a site a gradient or an asymmetry that the structure's symmetry forbids. Where it makes a site's atoms differ, the largest is given. An NQR line leaves out the hyperfine field of that order, which would split it.", "The remaining notes are on the crystal's structure and ground state.", "The ground state's moments on neptunium are the spins alone, without the orbital moments that spin–orbit coupling brings. The real moments on neptunium, and their order, may be quite different, or they may vanish.", "r²SCAN+U can choose the wrong magnetic order, or give one to a crystal that really has none."], "caution": "Some of these results are doubtful; see the notes after them.", "structure": {"cell": {"a": 8.611}, "sites": [["Tl", "8c", 0.25, 0.25, 0.25], ["Ag", "2a", 0, 0, 0], ["Np", "6b", 0, 0.5, 0.5], ["O", "12d", 0.25, 0, 0.5], ["O", "12e", 0.2782, 0, 0]], "relaxed_in": "r²SCAN+U (U = 1 eV on Np)", "starting_structure": "a calculated one from the Alexandria database"}, "values": {"sites": {"Tl": {"Vzz_1e21_V_per_m2": 3.92, "asymmetry": 0.0}, "Ag": {"Vzz_1e21_V_per_m2": 0.0}, "Np": {"Vzz_1e21_V_per_m2": null}, "O1": {"Vzz_1e21_V_per_m2": 3.04, "asymmetry": 0.0, "Vzz_axis": "along ⟨100⟩ (towards a neighbouring Np)", "isotope": "17O", "quadrupole_coupling_size_MHz": 1.88, "highest_NQR_line_MHz": 0.564}, "O2": {"Vzz_1e21_V_per_m2": 6.48, "asymmetry": 0.0, "Vzz_axis": "along ⟨100⟩ (towards a neighbouring Np)", "isotope": "17O", "quadrupole_coupling_size_MHz": 4.01, "highest_NQR_line_MHz": 1.2}}}, "ground_state": {"method": "r²SCAN+U", "program": "dft", "energy_above_hull_meV_per_atom": 48, "magnetic_order": "antiferromagnetic"}, "notes_on_the_results": {"notes": ["In 10²¹ V/m², Vzz comes out as +64.2 (asymmetry 0.00) at Np. That isn't given as a value, since the f shell may be partly filled, and this calculation can't be relied on for which of its orbitals are filled.", "By Löwdin's projections, O1's p orbital along the axis of Vzz holds 1.49 electrons, and the two across it 1.62 each on average; O2's p orbital along the axis of Vzz holds 1.45 electrons, and the two across it 1.61 each on average. These counts move charge from anions to cations, so they compare only between sites with like neighbours, and to about 0.03 electron. In our tests an imbalance of under 0.2 electron followed the gradient poorly.", "At Tl, a coarser mesh of k-points may change the gradient by up to a quarter, or by 0.04 × 10²¹ V/m² where it is small.", "The remaining notes are on the crystal's structure and ground state.", "The electrons with a U may settle in several states, and this is the lowest that a search found in this cell.", "The ground state's Fermi level lies about 0.2 eV below a gap of about 1.7 eV, with 2 holes between them for every 40 atoms. A functional without exact exchange, or a high symmetry, can spread out a carrier that the real crystal traps.", "The crystal comes out as a metal with its U, which suits insulators: a U favours moments, and an order of charges or orbitals that would open a gap can be missed."]}, "run_times": {"this_property": ["r²SCAN+U single point with electric field gradients, 2 runs (40 atoms, spin-polarised): 60 s (5×5×5 k-mesh) and 87 s (256 k-points) on 16 vCPUs (Intel Xeon).", "r²SCAN+U single point (40 atoms, 128 k-points, spin-polarised): 55 s on 16 vCPUs (Intel Xeon).", "Together these used 54 vCPU-minutes."]}}